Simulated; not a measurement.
{"formula": "Ni5SnAs", "space_group": "P4/mmm", "property": "Mössbauer parameters", "of": {"nucleus": "119Sn"}, "method": {"name": "r²SCAN", "program": "dft", "known_error": "In our tests its isomer shifts missed 27 measured ones by 0.12 mm/s on average, and its splittings were typically a quarter off, and too large for tin(II)."}, "notes": ["The parameters are for atoms at rest. Velocities are for the γ ray of 23.87 keV. The splitting has the sign of eQVzz, for the excited level's tabulated quadrupole moment Q of −132 mb (Stone, IAEA, INDC(NDS)-0833, 2021).", "The isomer shift is against CaSnO₃ or SnO₂, from the density at the nucleus by a straight line that is fitted to the measured shifts of 27 sites. How well it ranks similar crystals hasn't been tested.", "Spin–orbit coupling is left out, which can move the gradients at and beside Sn. In our tests it moved some heavy elements' by next to nothing, and Bi's in Bi₂Se₃ by over half."], "structure": {"cell": {"a": 3.742, "c": 6.395}, "sites": [["Ni", "1a", 0, 0, 0], ["Ni", "4i", 0, 0.5, 0.2845], ["Sn", "1c", 0.5, 0.5, 0], ["As", "1b", 0, 0, 0.5]], "relaxed_in": "r²SCAN", "starting_structure": "a calculated one from the Open Quantum Materials Database"}, "values": {"sites": {"Sn": {"isomer_shift_mm_per_s": 1.28, "quadrupole_splitting_mm_per_s": 0.2, "Vzz_1e21_V_per_m2": -2.36, "asymmetry": 0, "Vzz_axis": "along c"}}}, "ground_state": {"method": "r²SCAN", "program": "dft", "energy_above_hull_meV_per_atom": 0, "magnetic_order": "none"}, "notes_on_the_results": {"notes": ["By Löwdin's projections, Sn's valence shell holds 1.43 s and 3.18 p electrons, of which the p orbital along the axis of Vzz holds 1.10 electrons, and the two across it 1.04 each on average. These counts move charge from anions to cations, so they compare only between sites with like neighbours, and to about 0.03 electron. In our tests an imbalance of under 0.2 electron followed the gradient poorly. In a few test crystals an s electron was worth about +3.6 mm/s of shift, and a p electron −0.4."]}, "run_times": {"this_property": ["r²SCAN single point with electric field gradients (7 atoms, 4,356 k-points): 15 s on 16 vCPUs (AMD EPYC).", "r²SCAN single point with electric field gradients (7 atoms, 2,016 k-points): 18 s on 4 vCPUs (AMD EPYC).", "r²SCAN single point (7 atoms, 968 k-points): 21 s on 4 vCPUs (AMD EPYC).", "Together these used 6.6 vCPU-minutes."]}}